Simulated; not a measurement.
{"formula": "Y2SiO5", "space_group": "P2_1/c", "property": "infrared spectrum", "method": {"name": "r²SCAN, from the harmonic vibrations at Γ and the Born charges", "program": "dft", "known_error": "In our tests of r²SCAN on 200 measured infrared and Raman lines of 41 crystals, half of the frequencies were within 1.6% and nine in ten within 7%, soft ones worst, but no intensity was compared with a measurement."}, "notes": ["By symmetry, the optical modes are 24Ag + 24Bg, seen in Raman spectra alone; and 23Au + 22Bu, seen in infrared spectra alone.", "Only a few kinds of bond are examined in naming a mode's motion, so it may also stretch others.", "The lines are at their harmonic, transverse frequencies. Stability away from Γ wasn't calculated. Intensities are areas, averaged over directions and for a mole of the formula as it's written. A relative one has the largest as 100, and is null where symmetry forbids the line. Brackets give the direction of the field that is absorbed. Only the main shares of the kinetic energy are given.", "The remaining notes are on the crystal's structure and ground state.", "The gap in r²SCAN is typically 20 to 30% too narrow, by our tests."], "caution": "Some of these results are doubtful; see the notes after them.", "values": {"infrared_active_lines": 45, "strongest_line_cm-1": 1003, "its_intensity_km_per_mol": 645, "total_intensity_km_per_mol": 6425, "highest_polar_longitudinal_frequency_cm-1": 1067, "lines": [{"frequency_cm-1": 74, "symmetry": "Bg", "relative_intensity": null, "raman_active": true, "kinetic_energy": "O 60%, Y 28%"}, {"frequency_cm-1": 83, "symmetry": "Ag", "relative_intensity": null, "raman_active": true, "kinetic_energy": "Y 59%, O 35%"}, {"frequency_cm-1": 113, "symmetry": "Au (∥ b)", "relative_intensity": 2, "raman_active": false, "kinetic_energy": "Y 69%, O 29%"}, {"frequency_cm-1": 114, "symmetry": "Ag", "relative_intensity": null, "raman_active": true, "kinetic_energy": "Y 77%, O 21%"}, {"frequency_cm-1": 121, "symmetry": "Bu (⊥ b)", "relative_intensity": 6, "raman_active": false, "kinetic_energy": "Y 86%"}, {"frequency_cm-1": 127, "symmetry": "Au (∥ b)", "relative_intensity": 0, "raman_active": false, "kinetic_energy": "Y 89%"}, {"frequency_cm-1": 130, "symmetry": "Bg", "relative_intensity": null, "raman_active": true, "kinetic_energy": "Y 73%, O 21%"}, {"frequency_cm-1": 132, "symmetry": "Ag", "relative_intensity": null, "raman_active": true, "kinetic_energy": "Y 90%"}, {"frequency_cm-1": 139, "symmetry": "Bg", "relative_intensity": null, "raman_active": true, "kinetic_energy": "Y 82%"}, {"frequency_cm-1": 141, "symmetry": "Au (∥ b)", "relative_intensity": 12, "raman_active": false, "kinetic_energy": "O 49%, Y 49%"}, {"frequency_cm-1": 143, "symmetry": "Bg", "relative_intensity": null, "raman_active": true, "kinetic_energy": "O 63%, Y 26%"}, {"frequency_cm-1": 144, "symmetry": "Bu (⊥ b)", "relative_intensity": 3, "raman_active": false, "kinetic_energy": "Y 92%"}, {"frequency_cm-1": 149, "symmetry": "Ag", "relative_intensity": null, "raman_active": true, "kinetic_energy": "Y 97%"}, {"frequency_cm-1": 151, "symmetry": "Au (∥ b)", "relative_intensity": 0, "raman_active": false, "kinetic_energy": "Y 85%"}, {"frequency_cm-1": 161, "symmetry": "Ag", "relative_intensity": null, "raman_active": true, "kinetic_energy": "Y 51%, O 46%"}, {"frequency_cm-1": 173, "symmetry": "Au (∥ b)", "relative_intensity": 8, "raman_active": false, "kinetic_energy": "Y 81%, O 16%"}, {"frequency_cm-1": 185, "symmetry": "Ag", "relative_intensity": null, "raman_active": true, "kinetic_energy": "Y 87%"}, {"frequency_cm-1": 186, "symmetry": "Bg", "relative_intensity": null, "raman_active": true, "kinetic_energy": "Y 74%, O 23%"}, {"frequency_cm-1": 192, "symmetry": "Au (∥ b)", "relative_intensity": 12, "raman_active": false, "kinetic_energy": "O 69%, Si 16%"}, {"frequency_cm-1": 193, "symmetry": "Bu (⊥ b)", "relative_intensity": 18, "raman_active": false, "kinetic_energy": "O 70%, Y 23%"}, {"frequency_cm-1": 209, "symmetry": "Bu (⊥ b)", "relative_intensity": 72, "raman_active": false, "kinetic_energy": "O 62%, Y 28%"}, {"frequency_cm-1": 212, "symmetry": "Au (∥ b)", "relative_intensity": 2, "raman_active": false, "kinetic_energy": "Y 53%, O 36%"}, {"frequency_cm-1": 218, "symmetry": "Bg", "relative_intensity": null, "raman_active": true, "kinetic_energy": "O 52%, Y 32%, Si 17%"}, {"frequency_cm-1": 218, "symmetry": "Ag", "relative_intensity": null, "raman_active": true, "kinetic_energy": "O 69%, Y 19%"}, {"frequency_cm-1": 223, "symmetry": "Ag", "relative_intensity": null, "raman_active": true, "kinetic_energy": "O 52%, Y 44%"}, {"frequency_cm-1": 225, "symmetry": "Bg", "relative_intensity": null, "raman_active": true, "kinetic_energy": "Y 62%, O 32%"}, {"frequency_cm-1": 233, "symmetry": "Bu (⊥ b)", "relative_intensity": 1, "raman_active": false, "kinetic_energy": "Y 75%, O 24%"}, {"frequency_cm-1": 235, "symmetry": "Bg", "relative_intensity": null, "raman_active": true, "kinetic_energy": "O 57%, Y 38%"}, {"frequency_cm-1": 246, "symmetry": "Bu (⊥ b)", "relative_intensity": 8, "raman_active": false, "kinetic_energy": "O 89%", "motion": "turns SiO₄ groups"}, {"frequency_cm-1": 249, "symmetry": "Ag", "relative_intensity": null, "raman_active": true, "kinetic_energy": "O 69%, Y 19%"}, {"frequency_cm-1": 249, "symmetry": "Au (∥ b)", "relative_intensity": 49, "raman_active": false, "kinetic_energy": "O 61%, Y 28%", "motion": "stretches Y–O"}, {"frequency_cm-1": 250, "symmetry": "Bu (⊥ b)", "relative_intensity": 46, "raman_active": false, "kinetic_energy": "Y 61%, O 32%"}, {"frequency_cm-1": 259, "symmetry": "Bg", "relative_intensity": null, "raman_active": true, "kinetic_energy": "O 52%, Y 44%"}, {"frequency_cm-1": 259, "symmetry": "Au (∥ b)", "relative_intensity": 5, "raman_active": false, "kinetic_energy": "O 81%", "motion": "turns SiO₄ groups"}, {"frequency_cm-1": 260, "symmetry": "Ag", "relative_intensity": null, "raman_active": true, "kinetic_energy": "O 55%, Y 30%"}, {"frequency_cm-1": 263, "symmetry": "Bu (⊥ b)", "relative_intensity": 12, "raman_active": false, "kinetic_energy": "O 89%", "motion": "turns SiO₄ groups"}, {"frequency_cm-1": 279, "symmetry": "Bu (⊥ b)", "relative_intensity": 24, "raman_active": false, "kinetic_energy": "Y 56%, O 34%"}, {"frequency_cm-1": 285, "symmetry": "Au (∥ b)", "relative_intensity": 0, "raman_active": false, "kinetic_energy": "O 81%"}, {"frequency_cm-1": 293, "symmetry": "Ag", "relative_intensity": null, "raman_active": true, "kinetic_energy": "O 70%, Si 24%", "motion": "shifts SiO₄ groups"}, {"frequency_cm-1": 293, "symmetry": "Bg", "relative_intensity": null, "raman_active": true, "kinetic_energy": "O 49%, Y 45%", "motion": "stretches Y–O"}, {"frequency_cm-1": 298, "symmetry": "Bg", "relative_intensity": null, "raman_active": true, "kinetic_energy": "O 77%"}, {"frequency_cm-1": 301, "symmetry": "Bu (⊥ b)", "relative_intensity": 41, "raman_active": false, "kinetic_energy": "O 80%", "motion": "stretches Y–O"}, {"frequency_cm-1": 305, "symmetry": "Au (∥ b)", "relative_intensity": 4, "raman_active": false, "kinetic_energy": "O 70%, Y 24%", "motion": "stretches Y–O"}, {"frequency_cm-1": 315, "symmetry": "Bg", "relative_intensity": null, "raman_active": true, "kinetic_energy": "Y 60%, O 33%"}, {"frequency_cm-1": 323, "symmetry": "Ag", "relative_intensity": null, "raman_active": true, "kinetic_energy": "O 82%"}, {"frequency_cm-1": 346, "symmetry": "Ag", "relative_intensity": null, "raman_active": true, "kinetic_energy": "O 93%"}, {"frequency_cm-1": 349, "symmetry": "Au (∥ b)", "relative_intensity": 0, "raman_active": false, "kinetic_energy": "O 94%", "motion": "stretches Y–O"}, {"frequency_cm-1": 364, "symmetry": "Bg", "relative_intensity": null, "raman_active": true, "kinetic_energy": "O 91%", "motion": "stretches Y–O"}, {"frequency_cm-1": 366, "symmetry": "Bu (⊥ b)", "relative_intensity": 16, "raman_active": false, "kinetic_energy": "O 92%", "motion": "stretches Y–O"}, {"frequency_cm-1": 372, "symmetry": "Bu (⊥ b)", "relative_intensity": 41, "raman_active": false, "kinetic_energy": "O 87%", "motion": "stretches Y–O"}, {"frequency_cm-1": 383, "symmetry": "Bg", "relative_intensity": null, "raman_active": true, "kinetic_energy": "O 92%", "motion": "bends SiO₄ groups"}, {"frequency_cm-1": 384, "symmetry": "Ag", "relative_intensity": null, "raman_active": true, "kinetic_energy": "O 87%", "motion": "stretches Y–O"}, {"frequency_cm-1": 385, "symmetry": "Au (∥ b)", "relative_intensity": 68, "raman_active": false, "kinetic_energy": "O 89%", "motion": "stretches Y–O"}, {"frequency_cm-1": 405, "symmetry": "Ag", "relative_intensity": null, "raman_active": true, "kinetic_energy": "O 97%", "motion": "bends SiO₄ groups"}, {"frequency_cm-1": 417, "symmetry": "Au (∥ b)", "relative_intensity": 11, "raman_active": false, "kinetic_energy": "O 90%", "motion": "bends SiO₄ groups"}, {"frequency_cm-1": 421, "symmetry": "Bg", "relative_intensity": null, "raman_active": true, "kinetic_energy": "O 97%", "motion": "stretches Y–O"}, {"frequency_cm-1": 430, "symmetry": "Bu (⊥ b)", "relative_intensity": 33, "raman_active": false, "kinetic_energy": "O 89%", "motion": "stretches Y–O"}, {"frequency_cm-1": 433, "symmetry": "Ag", "relative_intensity": null, "raman_active": true, "kinetic_energy": "O 94%", "motion": "stretches Y–O"}, {"frequency_cm-1": 460, "symmetry": "Bg", "relative_intensity": null, "raman_active": true, "kinetic_energy": "O 91%", "motion": "stretches Y–O"}, {"frequency_cm-1": 461, "symmetry": "Bu (⊥ b)", "relative_intensity": 12, "raman_active": false, "kinetic_energy": "O 85%", "motion": "stretches Y–O"}, {"frequency_cm-1": 461, "symmetry": "Ag", "relative_intensity": null, "raman_active": true, "kinetic_energy": "O 80%, Si 19%", "motion": "bends SiO₄ groups"}, {"frequency_cm-1": 463, "symmetry": "Au (∥ b)", "relative_intensity": 0, "raman_active": false, "kinetic_energy": "O 94%", "motion": "bends SiO₄ groups"}, {"frequency_cm-1": 472, "symmetry": "Bu (⊥ b)", "relative_intensity": 16, "raman_active": false, "kinetic_energy": "O 81%, Si 17%", "motion": "bends SiO₄ groups"}, {"frequency_cm-1": 484, "symmetry": "Au (∥ b)", "relative_intensity": 0, "raman_active": false, "kinetic_energy": "O 79%, Si 20%", "motion": "bends SiO₄ groups"}, {"frequency_cm-1": 489, "symmetry": "Au (∥ b)", "relative_intensity": 2, "raman_active": false, "kinetic_energy": "O 78%, Si 21%", "motion": "bends SiO₄ groups"}, {"frequency_cm-1": 491, "symmetry": "Bu (⊥ b)", "relative_intensity": 36, "raman_active": false, "kinetic_energy": "O 82%", "motion": "bends SiO₄ groups"}, {"frequency_cm-1": 499, "symmetry": "Ag", "relative_intensity": null, "raman_active": true, "kinetic_energy": "O 88%", "motion": "stretches Y–O"}, {"frequency_cm-1": 506, "symmetry": "Bg", "relative_intensity": null, "raman_active": true, "kinetic_energy": "O 80%, Si 17%", "motion": "bends SiO₄ groups"}, {"frequency_cm-1": 528, "symmetry": "Bg", "relative_intensity": null, "raman_active": true, "kinetic_energy": "O 74%, Si 25%", "motion": "bends SiO₄ groups"}, {"frequency_cm-1": 536, "symmetry": "Bu (⊥ b)", "relative_intensity": 10, "raman_active": false, "kinetic_energy": "O 72%, Si 24%", "motion": "bends SiO₄ groups"}, {"frequency_cm-1": 551, "symmetry": "Au (∥ b)", "relative_intensity": 19, "raman_active": false, "kinetic_energy": "O 75%, Si 24%", "motion": "bends SiO₄ groups"}, {"frequency_cm-1": 553, "symmetry": "Bg", "relative_intensity": null, "raman_active": true, "kinetic_energy": "O 77%, Si 21%", "motion": "bends SiO₄ groups"}, {"frequency_cm-1": 555, "symmetry": "Ag", "relative_intensity": null, "raman_active": true, "kinetic_energy": "O 75%, Si 22%", "motion": "bends SiO₄ groups"}, {"frequency_cm-1": 566, "symmetry": "Ag", "relative_intensity": null, "raman_active": true, "kinetic_energy": "O 86%", "motion": "bends SiO₄ groups"}, {"frequency_cm-1": 571, "symmetry": "Au (∥ b)", "relative_intensity": 1, "raman_active": false, "kinetic_energy": "O 84%", "motion": "bends SiO₄ groups"}, {"frequency_cm-1": 575, "symmetry": "Bu (⊥ b)", "relative_intensity": 0, "raman_active": false, "kinetic_energy": "O 81%, Si 17%", "motion": "bends SiO₄ groups"}, {"frequency_cm-1": 588, "symmetry": "Bg", "relative_intensity": null, "raman_active": true, "kinetic_energy": "O 83%, Si 16%", "motion": "bends SiO₄ groups"}, {"frequency_cm-1": 836, "symmetry": "Au (∥ b)", "relative_intensity": 14, "raman_active": false, "kinetic_energy": "O 70%, Si 30%", "motion": "stretches Si–O antisymmetrically"}, {"frequency_cm-1": 843, "symmetry": "Bu (⊥ b)", "relative_intensity": 91, "raman_active": false, "kinetic_energy": "O 69%, Si 30%", "motion": "stretches Si–O antisymmetrically"}, {"frequency_cm-1": 845, "symmetry": "Ag", "relative_intensity": null, "raman_active": true, "kinetic_energy": "O 65%, Si 35%", "motion": "stretches Si–O antisymmetrically"}, {"frequency_cm-1": 855, "symmetry": "Bg", "relative_intensity": null, "raman_active": true, "kinetic_energy": "O 69%, Si 30%", "motion": "stretches Si–O antisymmetrically"}, {"frequency_cm-1": 868, "symmetry": "Bu (⊥ b)", "relative_intensity": 60, "raman_active": false, "kinetic_energy": "O 82%, Si 17%", "motion": "stretches Si–O"}, {"frequency_cm-1": 872, "symmetry": "Bg", "relative_intensity": null, "raman_active": true, "kinetic_energy": "O 88%", "motion": "stretches Si–O"}, {"frequency_cm-1": 879, "symmetry": "Au (∥ b)", "relative_intensity": 5, "raman_active": false, "kinetic_energy": "O 85%, Si 15%", "motion": "stretches Si–O"}, {"frequency_cm-1": 881, "symmetry": "Ag", "relative_intensity": null, "raman_active": true, "kinetic_energy": "O 92%", "motion": "stretches Si–O"}, {"frequency_cm-1": 921, "symmetry": "Bg", "relative_intensity": null, "raman_active": true, "kinetic_energy": "O 64%, Si 35%", "motion": "stretches Si–O antisymmetrically"}, {"frequency_cm-1": 927, "symmetry": "Bu (⊥ b)", "relative_intensity": 88, "raman_active": false, "kinetic_energy": "O 71%, Si 29%", "motion": "stretches Si–O antisymmetrically"}, {"frequency_cm-1": 930, "symmetry": "Au (∥ b)", "relative_intensity": 23, "raman_active": false, "kinetic_energy": "O 66%, Si 34%", "motion": "stretches Si–O antisymmetrically"}, {"frequency_cm-1": 954, "symmetry": "Ag", "relative_intensity": null, "raman_active": true, "kinetic_energy": "O 61%, Si 39%", "motion": "stretches Si–O antisymmetrically"}, {"frequency_cm-1": 1003, "symmetry": "Au (∥ b)", "relative_intensity": 100, "raman_active": false, "kinetic_energy": "O 58%, Si 42%", "motion": "stretches Si–O antisymmetrically"}, {"frequency_cm-1": 1018, "symmetry": "Ag", "relative_intensity": null, "raman_active": true, "kinetic_energy": "O 60%, Si 40%", "motion": "stretches Si–O antisymmetrically"}, {"frequency_cm-1": 1033, "symmetry": "Bu (⊥ b)", "relative_intensity": 21, "raman_active": false, "kinetic_energy": "O 57%, Si 43%", "motion": "stretches Si–O antisymmetrically"}, {"frequency_cm-1": 1044, "symmetry": "Bg", "relative_intensity": null, "raman_active": true, "kinetic_energy": "O 60%, Si 39%", "motion": "stretches Si–O antisymmetrically"}]}, "structure": {"cell": {"a": 9.051, "b": 6.872, "c": 6.689, "beta": 106.13}, "sites": [["Y", "4e", 0.0268, 0.1253, 0.2325], ["Y", "4e", 0.3763, 0.1394, 0.0621], ["Si", "4e", 0.2995, 0.5884, 0.0277], ["O", "4e", 0.1153, 0.6352, 0.9922], ["O", "4e", 0.1139, 0.119, 0.94], ["O", "4e", 0.292, 0.0713, 0.3404], ["O", "4e", 0.3747, 0.0487, 0.728], ["O", "4e", 0.3961, 0.7188, 0.5216]], "relaxed_in": "r²SCAN", "starting_structure": "a calculated one from the Open Quantum Materials Database"}, "ground_state": {"method": "r²SCAN", "program": "dft", "energy_above_hull_meV_per_atom": 12, "magnetic_order": "none"}, "notes_on_the_results": {"notes": ["The second strongest line, at 843 cm⁻¹, is 91% as strong as the strongest, so a small error could make them change places.", "The Born charges, as means over directions and each element's atoms, are 3.77 for Y, 3.19 for Si and −2.15 for O. A line's dipole needn't follow from the mean Born charges, since their principal values run from −2.86 to −1.43 for O.", "The remaining notes are on the crystal's structure and ground state.", "The crystal lies 12 meV per atom above another structure of this formula, a measured one (COD 1542007) in space group C2/c."]}, "run_times": {"this_property": ["r²SCAN DFPT Γ-point phonons, permittivity and Born charges with their ground state (32 atoms, 24 k-points, further k-points of its own for the field's response): 72 s on 16 vCPUs (AMD EPYC)."]}}